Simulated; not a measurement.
{"material": "amorphous Hf₀.₇Ga₀.₃O₁.₈₅ on In₂AsP", "family": "amorphous insulators on silicon, germanium and other cubic channels", "design": {"channel": "In2AsP", "host": "Hf", "guest": "Ga", "share": 0.3, "nitrogen": 0}, "what": "one cell of amorphous Hf₀.₇Ga₀.₃O₁.₈₅", "formula": "Ga12Hf28O74", "method": "Quenched from the melt with the learned potential PET-MAD, which also gave the vibrations, and relaxed with its cell in r²SCAN (our DFT code). The gap with vibrations is from one snapshot, so its difference from the gap at rest is noisy. A gap is at Γ. It passes over one filled level for every 20 anions, and up to as many empty ones that are spread over fewer than ten atoms. The optical permittivity is from r²SCAN in VASP.", "check_against_measurements": {"summary": "This method failed its check, against internal photoemission from one group on 12 channels and photoemission from seven groups on silicon. Between channels, a change in the insulator's conduction edge over the channel's valence edge was 0.68 eV off (root mean square), where 0.5 was allowed and predicting no change gives 0.70. A change of insulator was 0.69 eV off for electrons, against 0.64, and 0.87 for holes, against 0.92. Without silica, both were about twice as far off as predicting no change. Against internal photoemission, the conduction edges of insulators other than silica lay 0.5 eV too low on silicon, on average, and 0.5 eV too high on germanium. Barriers for holes were 0.7 eV too high on average, and Al₂O₃'s and HfO₂'s on silicon 0.9 to 2.3 eV too high. Nine of the alloy channels weren't compared, SiGe among them. The channel's gap, which the barrier for electrons subtracts, is unchecked, as are the density, the permittivity and the bonds.", "properties": {}}, "caveats": ["By our own rule, a cell is partly crystallised if its cations' strongest Bragg peak is over half a perfect crystal's. Glassy ones have 0.15 to 0.4 of it, and some lie between.", "The hybrid's gaps of these glasses can miss those of real films by about 2 eV either way. Silica's is 9.9 eV against a measured 8.9 (Afanas'ev and Stesmans, 2000)."], "quench_ps": 13.8, "partly_crystallised": false, "density_g_cm3": 7.295, "optical_permittivity_zz": 3.562, "gap_ev": {"r2scan": 4.133, "hse06": 5.204, "dielectric_dependent_pbe0": 6.25, "dielectric_dependent_pbe0_with_vibrations": 5.976}, "cations": {"Ga": {"anions_around": 4.25, "median_bond_angstrom": 1.871}, "Hf": {"anions_around": 6.286, "median_bond_angstrom": 2.099}}, "largest_force_left_ev_angstrom": 0.022, "structure_from_learned_potential": {"lattice_angstrom": [[11.724, 0.0, 0.0], [0.0, 11.724, 0.0], [0.0, 0.0, 11.724]], "sites_fractional": [["O", 0.5322, 0.8162, 0.3028], ["Ga", 0.7013, 0.7971, 0.0513], ["O", 0.4064, 0.7161, 0.0128], ["O", 0.206, 0.1232, 0.8418], ["Hf", 0.6875, 0.8322, 0.3622], ["O", 0.6582, 0.6385, 0.0825], ["Hf", 0.6426, 0.99, 0.891], ["O", 0.0385, 0.7001, 0.3282], ["Hf", 0.0217, 0.6373, 0.9985], ["O", 0.1255, 0.1647, 0.5059], ["O", 0.7575, 0.8521, 0.1839], ["Hf", 0.2895, 0.5273, 0.5242], ["O", 0.9958, 0.0558, 0.7379], ["Hf", 0.1869, 0.6251, 0.2621], ["O", 0.5452, 0.2223, 0.3672], ["O", 0.7602, 0.6779, 0.314], ["Hf", 0.8469, 0.4037, 0.5933], ["Hf", 0.7387, 0.1907, 0.7342], ["O", 0.882, 0.4993, 0.2995], ["Hf", 0.8765, 0.3225, 0.3231], ["O", 0.6737, 0.4449, 0.2364], ["O", 0.3174, 0.3805, 0.4133], ["O", 0.6715, 0.7743, 0.5172], ["O", 0.1713, 0.7198, 0.9753], ["O", 0.6853, 0.063, 0.0357], ["Hf", 0.2007, 0.7285, 0.7994], ["O", 0.7153, 0.0099, 0.3872], ["O", 0.0543, 0.3124, 0.2775], ["Hf", 0.5293, 0.2916, 0.9448], ["O", 0.404, 0.1889, 0.9753], ["O", 0.571, 0.8558, 0.9906], ["Hf", 0.8801, 0.0313, 0.3275], ["O", 0.6, 0.8441, 0.7577], ["O", 0.5386, 0.5788, 0.3858], ["O", 0.1412, 0.5109, 0.3964], ["O", 0.8992, 0.0679, 0.1603], ["O", 0.7486, 0.364, 0.4467], ["Ga", 0.7004, 0.7662, 0.6687], ["Hf", 0.7012, 0.5378, 0.3849], ["O", 0.2829, 0.4431, 0.8211], ["O", 0.2948, 0.8671, 0.8701], ["Hf", 0.3218, 0.0457, 0.9289], ["Hf", 0.047, 0.1567, 0.8746], ["O", 0.9765, 0.3844, 0.4706], ["Ga", 0.6057, 0.2988, 0.2293], ["Ga", 0.2767, 0.802, 0.0599], ["Hf", 0.134, 0.4497, 0.739], ["O", 0.849, 0.8187, 0.6884], ["O", 0.7758, 0.3808, 0.7542], ["O", 0.3508, 0.5577, 0.212], ["O", 0.2314, 0.3615, 0.0961], ["Ga", 0.6807, 0.5157, 0.8197], ["O", 0.4302, 0.5044, 0.6098], ["O", 0.5543, 0.4078, 0.8104], ["Hf", 0.7925, 0.1788, 0.0772], ["Ga", 0.1813, 0.0533, 0.3936], ["O", 0.761, 0.4701, 0.9506], ["O", 0.8846, 0.6454, 0.1113], ["O", 0.9467, 0.9742, 0.5029], ["Ga", 0.8868, 0.3772, 0.884], ["Ga", 0.3953, 0.2623, 0.3454], ["O", 0.743, 0.2079, 0.2692], ["Hf", 0.9767, 0.5663, 0.4326], ["Hf", 0.1527, 0.3207, 0.4257], ["O", 0.1844, 0.9158, 0.4633], ["O", 0.3702, 0.688, 0.7687], ["O", 0.8188, 0.5587, 0.5138], ["O", 0.2741, 0.765, 0.2135], ["O", 0.9028, 0.1728, 0.4187], ["O", 0.669, 0.1705, 0.5862], ["O", 0.6116, 0.1773, 0.8463], ["O", 0.0013, 0.9992, 0.9486], ["Hf", 0.789, 0.5055, 0.1173], ["Ga", 0.8932, 0.7673, 0.2136], ["O", 0.2037, 0.601, 0.6542], ["O", 0.0658, 0.8109, 0.7413], ["O", 0.556, 0.6212, 0.8606], ["O", 0.4474, 0.317, 0.2069], ["O", 0.9269, 0.7299, 0.8871], ["Hf", 0.9831, 0.1162, 0.5802], ["O", 0.9763, 0.4619, 0.9904], ["Ga", 0.5199, 0.6065, 0.0165], ["Ga", 0.6727, 0.1586, 0.433], ["O", 0.891, 0.8567, 0.3478], ["Hf", 0.0599, 0.9907, 0.1112], ["O", 0.0339, 0.325, 0.8166], ["Hf", 0.0366, 0.837, 0.452], ["O", 0.4678, 0.9893, 0.8586], ["O", 0.8845, 0.2386, 0.6408], ["O", 0.2347, 0.9639, 0.0655], ["O", 0.1028, 0.5503, 0.1404], ["Hf", 0.91, 0.9067, 0.8262], ["O", 0.4665, 0.4569, 0.015], ["O", 0.014, 0.8308, 0.125], ["Hf", 0.9427, 0.6718, 0.7192], ["O", 0.1833, 0.3881, 0.5867], ["O", 0.7586, 0.6216, 0.7302], ["O", 0.7777, 0.8763, 0.9329], ["O", 0.871, 0.3404, 0.1423], ["Hf", 0.4333, 0.682, 0.3084], ["O", 0.7768, 0.0314, 0.7803], ["O", 0.0641, 0.1954, 0.0449], ["Ga", 0.3633, 0.4252, 0.1305], ["O", 0.0012, 0.7006, 0.5465], ["O", 0.0797, 0.594, 0.8301], ["Hf", 0.4646, 0.8062, 0.859], ["O", 0.6437, 0.2829, 0.0726], ["O", 0.2653, 0.1759, 0.3445], ["O", 0.0655, 0.016, 0.2903], ["Hf", 0.0701, 0.3565, 0.1093], ["O", 0.3057, 0.6628, 0.4167], ["O", 0.8547, 0.2228, 0.9165], ["Hf", 0.4227, 0.5202, 0.7732], ["O", 0.9701, 0.5017, 0.6668]]}, "structure_after_r2scan": {"lattice_angstrom": [[11.805, 0.102, -0.016], [0.102, 11.405, -0.0], [-0.016, -0.0, 11.868]], "sites_fractional": [["O", 0.526, 0.8233, 0.3113], ["Ga", 0.6969, 0.7999, 0.0537], ["O", 0.4008, 0.7202, 0.0087], ["O", 0.2077, 0.1288, 0.8397], ["Hf", 0.6824, 0.8365, 0.3647], ["O", 0.651, 0.6387, 0.0863], ["Hf", 0.641, 0.9912, 0.891], ["O", 0.0383, 0.6996, 0.3248], ["Hf", 0.024, 0.6388, 0.9968], ["O", 0.1267, 0.1602, 0.5047], ["O", 0.7527, 0.8575, 0.1841], ["Hf", 0.2908, 0.5253, 0.525], ["O", 0.9966, 0.0557, 0.7379], ["Hf", 0.1866, 0.6234, 0.2637], ["O", 0.5508, 0.2219, 0.368], ["O", 0.7378, 0.6744, 0.3119], ["Hf", 0.8503, 0.4028, 0.595], ["Hf", 0.7388, 0.1948, 0.7405], ["O", 0.8771, 0.5016, 0.3011], ["Hf", 0.8798, 0.3214, 0.319], ["O", 0.6725, 0.4405, 0.2434], ["O", 0.3188, 0.3787, 0.4111], ["O", 0.6707, 0.777, 0.5178], ["O", 0.1722, 0.7227, 0.9717], ["O", 0.6872, 0.0641, 0.0354], ["Hf", 0.2017, 0.7318, 0.7972], ["O", 0.7145, 0.0212, 0.3973], ["O", 0.055, 0.3122, 0.2768], ["Hf", 0.5308, 0.2926, 0.9495], ["O", 0.4051, 0.1921, 0.9783], ["O", 0.5676, 0.8555, 0.9881], ["Hf", 0.8708, 0.0361, 0.3247], ["O", 0.5996, 0.8462, 0.757], ["O", 0.5285, 0.5755, 0.3945], ["O", 0.1401, 0.5092, 0.3962], ["O", 0.9034, 0.066, 0.1586], ["O", 0.7479, 0.344, 0.449], ["Ga", 0.7015, 0.7685, 0.6677], ["Hf", 0.6908, 0.5354, 0.3892], ["O", 0.2878, 0.4371, 0.816], ["O", 0.2933, 0.8737, 0.8593], ["Hf", 0.3214, 0.0491, 0.9285], ["Hf", 0.0484, 0.154, 0.8728], ["O", 0.9762, 0.3833, 0.47], ["Ga", 0.6094, 0.2906, 0.2297], ["Ga", 0.2734, 0.8012, 0.0634], ["Hf", 0.1384, 0.4469, 0.7366], ["O", 0.848, 0.8211, 0.6894], ["O", 0.7828, 0.3816, 0.7571], ["O", 0.354, 0.5577, 0.214], ["O", 0.2339, 0.3561, 0.1054], ["Ga", 0.6846, 0.5196, 0.8248], ["O", 0.43, 0.4991, 0.6112], ["O", 0.5608, 0.4075, 0.8147], ["Hf", 0.7953, 0.179, 0.0754], ["Ga", 0.1828, 0.0481, 0.3922], ["O", 0.7698, 0.4768, 0.9536], ["O", 0.8832, 0.6469, 0.1106], ["O", 0.9397, 0.9703, 0.5022], ["Ga", 0.8921, 0.3803, 0.886], ["Ga", 0.3989, 0.2576, 0.344], ["O", 0.7546, 0.2025, 0.2566], ["Hf", 0.974, 0.5651, 0.4306], ["Hf", 0.1549, 0.3181, 0.4239], ["O", 0.1828, 0.9108, 0.4675], ["O", 0.3709, 0.6866, 0.767], ["O", 0.8135, 0.5534, 0.5102], ["O", 0.2709, 0.7677, 0.2154], ["O", 0.9143, 0.1726, 0.4138], ["O", 0.6532, 0.1763, 0.6037], ["O", 0.6139, 0.1771, 0.8514], ["O", 0.0024, 0.9957, 0.9485], ["Hf", 0.7819, 0.5101, 0.1242], ["Ga", 0.8945, 0.7785, 0.2033], ["O", 0.203, 0.6023, 0.652], ["O", 0.064, 0.8121, 0.7394], ["O", 0.5557, 0.6238, 0.8638], ["O", 0.4514, 0.3094, 0.2061], ["O", 0.9275, 0.7275, 0.8842], ["Hf", 0.9855, 0.1105, 0.5786], ["O", 0.9913, 0.459, 0.9837], ["Ga", 0.5155, 0.61, 0.0168], ["Ga", 0.6735, 0.1765, 0.4542], ["O", 0.885, 0.8553, 0.3427], ["Hf", 0.0623, 0.9968, 0.1109], ["O", 0.0334, 0.3225, 0.8079], ["Hf", 0.0353, 0.8382, 0.4434], ["O", 0.467, 0.9945, 0.8579], ["O", 0.8755, 0.2295, 0.6314], ["O", 0.2357, 0.9661, 0.0631], ["O", 0.1043, 0.551, 0.1405], ["Hf", 0.9069, 0.9064, 0.8298], ["O", 0.4628, 0.4577, 0.0157], ["O", 0.0172, 0.8292, 0.1177], ["Hf", 0.9478, 0.6739, 0.7147], ["O", 0.1856, 0.3852, 0.5839], ["O", 0.7587, 0.6199, 0.7274], ["O", 0.7757, 0.8726, 0.9358], ["O", 0.8755, 0.3468, 0.139], ["Hf", 0.4292, 0.6853, 0.314], ["O", 0.7769, 0.0309, 0.7846], ["O", 0.0696, 0.1898, 0.045], ["Ga", 0.3654, 0.4216, 0.1326], ["O", 0.9951, 0.703, 0.541], ["O", 0.0844, 0.5934, 0.8279], ["Hf", 0.4632, 0.8088, 0.855], ["O", 0.6476, 0.2903, 0.0732], ["O", 0.2681, 0.1712, 0.3448], ["O", 0.0662, 0.0041, 0.2919], ["Hf", 0.0733, 0.3569, 0.1106], ["O", 0.3009, 0.6639, 0.4171], ["O", 0.8607, 0.2224, 0.9176], ["Hf", 0.4254, 0.5166, 0.7723], ["O", 0.9741, 0.5012, 0.6615]]}, "run_times": ["r²SCAN and HSE06 on the channel's crystal in our DFT code (8 atoms): 118 s on 16 vCPUs (AMD EPYC).", "melt, quench and vibrations of the glass with PET-MAD, 6 runs (114 atoms): 1,248 to 3,515 s each on 4 vCPUs (AMD EPYC, Intel Xeon).", "r²SCAN relaxation of the glass in our DFT code, 6 runs (114 atoms): 141 to 385 s each on 16 vCPUs (AMD EPYC).", "levels of the glass in our DFT code, once with HSE06 and twice with dielectric-dependent PBE0, 6 runs (114 atoms): 635 to 1,113 s each on 16 vCPUs (AMD EPYC, Intel Xeon).", "melt and quench of the insulator on the channel with PET-MAD, 10 runs (251 atoms): 736 to 4,495 s each on 16 vCPUs (AMD EPYC, Intel Xeon).", "r²SCAN relaxation of the stack in our DFT code, 10 runs (251 atoms): 392 to 1,135 s each on 16 vCPUs (AMD EPYC, Intel Xeon)."]}